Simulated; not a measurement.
{"formula": "Co2Al5", "space_group": "P6_3/mmc", "property": "sound speeds, the Debye temperature, and rough estimates of the thermal conductivity", "method": {"name": "Christoffel's equation for sound, starting from the crystal as relaxed in revPBE+D3", "program": "dft", "run_in": "revPBE+D3", "by_quantity": ["Debye temperature, longitudinal speed of sound, transverse speed of sound: revPBE+D3, from the elastic constants"], "in_general": "The elastic constants, from strained cells in the ground state's own method, give the speeds and the Debye temperature. Cahill's model gives the conductivity of a glass, and Slack's formula a rough one for the crystal, with no scattering calculated and the anharmonicity guessed from Poisson's ratio. In our test on 51 measured crystals, with r²SCAN's elastic constants, Slack's was typically off by a factor of 2.6, either way. The ground state's own program gives the stresses. Our own scripts fit the elastic constants to them, and apply the published formulas."}, "values": {"longitudinal_sound_speed_of_a_polycrystal_in_km/s": 7.77, "shear_sound_speed_of_a_polycrystal_in_km/s": 4.65, "Debye_mean_of_the_sound_speeds_in_km/s": 5.14, "highest_sound_speed_in_any_direction_in_km/s": 8.07, "lowest_sound_speed_in_any_direction_in_km/s": 4.28, "acoustic_impedance_of_a_polycrystal_in_MRayl": 35.5, "Debye_temperature_from_the_elastic_constants_in_K": 648, "least_lattice_thermal_conductivity_at_300_K_by_Cahill's_model_in_W/(m_K)": 1.32, "lattice_thermal_conductivity_at_300_K_by_Slack's_formula_in_W/(m_K)": null}, "structure": {"cell": {"a": 7.536, "c": 7.466}, "sites": [["Co", "2c", "1/3", "2/3", 0.25], ["Co", "6h", 0.8737, 0.7474, 0.25], ["Al", "2a", 0, 0, 0], ["Al", "6h", 0.5333, 0.0666, 0.25], ["Al", "12k", 0.1952, 0.3904, 0.0583]], "relaxed_in": "revPBE+D3", "starting_structure": "a measured one from the Crystallography Open Database"}, "notes_on_the_results": {"notes": ["Sound, from the elastic constants by the DFT code's revPBE+D3: in a polycrystal 7.77 km/s lengthwise and 4.65 in shear, from a bulk modulus of 144 GPa, a shear modulus of 98.9 GPa and a density of 4.57 g/cm³. Its acoustic impedance is 35.5 MRayl.", "The three waves' speeds in km/s are 7.52, 4.95 and 4.28 along a; 8.06, 4.95 and 4.95 along c. Over all directions they range from 4.28 to 8.07.", "Debye temperature: 648 K, from a mean speed of 5.14 km/s, which is over the single crystal's directions and weights the slowest waves most.", "Cahill's model gives 1.32 W/(m K) at 300 K for the conductivity that its lattice would have as a glass, which is roughly the least that it could have.", "In revPBE+D3 it is a metal, whose electrons carry and scatter heat, so Slack's estimate is left out."]}, "run_times": {"this_calculation": ["revPBE+D3 relaxation in a fixed cell for the elastic constants, 4 runs (28 atoms, 9×9×9 k-mesh): from 20 s (3 steps) to 5.2 min (5 steps) on 16 vCPUs, summing to 8.0 min."]}}